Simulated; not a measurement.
{"formula": "Na3Bi2CrSe6", "space_group": "C2/m", "property": "effective masses", "method": {"name": "r²SCAN+rVV10 without spin–orbit coupling or phonons, as the bare bands' conductivity masses, averaged over each edge's carriers at 300 K", "program": "The DFT code and BoltzTraP2 26.3.1", "known_error": "We have no test on magnets, whose masses depend strongly on the functional."}, "notes": ["A carrier's mass is the harmonic mean over directions.", "The distance to the next band is the least at one k-point, among the states within 0.1 eV of the edge.", "A density-of-states mass is that of one band with both spins which would hold as many carriers.", "Spin–orbit coupling on its heavy atoms can change the masses markedly.", "The moments are held in their order, which a real crystal may have lost at 300 K. Another order, even of nearly the same energy, can halve or double a heavy mass.", "Coordinates of k are in the reciprocal axes of the conventional cell.", "The remaining notes are on the crystal's structure and ground state.", "Without a U, the gap in r²SCAN+rVV10 of a compound with moments on an open d shell can be several times too narrow.", "r²SCAN+rVV10 can choose the wrong magnetic order, or give one to a crystal that really has none."], "structure": {"cell": {"a": 7.022, "b": 12.175, "c": 7.274, "beta": 109.05}, "sites": [["Na", "2a", 0, 0, 0], ["Na", "4g", 0, 0.3234, 0], ["Bi", "4h", 0, 0.165, 0.5], ["Cr", "2d", 0, 0.5, 0.5], ["Se", "4i", 0.2786, 0, 0.7268], ["Se", "8j", 0.2257, 0.3503, 0.7272]], "relaxed_in": "r²SCAN+rVV10", "starting_structure": "a calculated one from the Alexandria database"}, "values": {"electron_mass_mₑ": 1.3, "electron_masses_by_direction_mₑ": {"at 10° from [101]": 0.92, "along b": 1.3, "at 12° from [10−1]": 1.9}, "electron_density_of_states_mass_mₑ": 1.6, "effective_density_of_conduction_states_at_300_K_per_cm3": 4.9e+19, "conduction_bottom_at": "near k = (0, 0.65, 0.5)", "distance_to_the_next_conduction_band_of_its_spin_eV": 0.23, "distance_to_the_conduction_bottom_of_the_other_spin_eV": 0.68, "hole_mass_mₑ": 1.0, "hole_masses_by_direction_mₑ": {"at 2° from a": 0.66, "along b": 0.98, "at 2° from the normal to the ab plane": 2.5}, "hole_density_of_states_mass_mₑ": 1.8, "effective_density_of_valence_states_at_300_K_per_cm3": 5.9e+19, "valence_top_at": "zone-boundary point k = (0, 1, 0)", "distance_to_the_next_valence_band_of_its_spin_eV": 0.16, "distance_to_the_valence_top_of_the_other_spin_eV": 0.02}, "ground_state": {"method": "r²SCAN+rVV10", "program": "dft", "energy_above_hull_meV_per_atom": 37, "magnetic_order": "ferromagnetic"}, "run_times": {"this_property": ["r²SCAN+rVV10 single point with band energies, 7 runs (12 atoms, 160 k-points, spin-polarised): from 16 s (bands at 1 k-point) to 69 s (bands at 283 k-points) on 16 vCPUs, summing to 5.0 min.", "BoltzTraP2, band interpolation and Boltzmann transport (12 atoms, 6 bands, 695 irreducible k-points): 44 s on 4 vCPUs (AMD EPYC).", "Together these used 84 vCPU-minutes."]}}